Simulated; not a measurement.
{"subject": "A step of wet etching: the Ti–O bond of Ti(OH)₃–OTi(OH)₃, attacked in water by H₂O₂, keeping its O–O bond, with 3 further water molecules", "context": "The cluster is a free molecule that stands for one site of TiO₂, with no lattice to hold it. A metal starts with at most four neighbours here, fewer than it has in many solids, and so may react far more easily than its film. Its levels include its uptake of water, which is taken to be fast, so they aren't like for like with a nonmetal's. It can take up only the case's own few waters, which it shares with any second metal, so it may still have too few. The etchant is met in peroxide baths. Clusters and etchants are crossed systematically, so this needn't be a workable etch, and one step's rate isn't a film's etch rate.", "cluster_smiles": "[OH][Ti]([OH])([OH])[O:2][Ti:1]([OH])([OH])[OH]", "etchant_smiles": "[OH:3]O", "numbered_atoms": "1 is the centre, 2 leaves it, and 3 or an atom like it attacks. Protons on N, O, S and halogens are free to move, so the names are of the starting forms.", "total_charge": 0, "method": {"search": "A learned potential (OrbMol-v2), with a correction for the solvent that we fitted to DFT, searched at random for the complexes, intermediates and saddles, with protons passing directly or by way of the other molecules. It kept only paths on which the named etchant breaks the named bond, though a water may bind the centre too, and which leave the cluster's other bonds whole. So an attack by another of the molecules, on another bond or on a capping group may be faster. It also left out structures with a further bridge to a metal, which can be much lower. Most of that search ran on a quicker network that we taught to copy the potential, which then refined the lowest. A second search tried more of the waters on each metal, and other ways of sharing them and their protons, at the minima and saddles of the likelier paths, and a third did so again at those that then seemed to decide the barrier. DFT converged those that seemed clearly lower, and ωB97M-V chose among them. B3LYP-D4 binds each of a metal's ligands about 10 kJ/mol more weakly than ωB97M-V. That, and its liking for H₃O⁺, were then allowed for in choosing those forms, the paths and the side wells. All structures are closed shells, so no path by way of radicals, or of the solid's own electrons and holes, was searched.", "structures_and_vibrations": "B3LYP-D4 in PySCF, in a C-PCM continuum of water with SMD's radii (but at least 2 Å for metals), then converged the lowest candidates, followed each saddle downhill to both its ends by relaxations in short steps, and gave the vibrations, by differences of its forces. Its basis is def2-SVP on H to F, and def2-TZVP on heavier atoms without the main groups' f functions, with diffuse functions on N, chalcogens and halogens. Every structure, vibration and energy here is from DFT or beyond. ", "energies": "Final energies are single points by PySCF, in the def2-TZVPD basis with density fitting, in SMD's continuum of water at 25 °C, with SMD18's radii for Br and I and at least 2 Å for each metal. Elements past Kr have def2's scalar-relativistic core potentials, and there is no other relativity, no spin–orbit coupling and no counterpoise correction. The second continuum is C-PCM, with 1.2 times the van der Waals radii (1.32 Å for H, and at least 2.4 Å for metals) and no surface tensions. The values in a vacuum are on the same structures. There most ions with two or more negative charges don't bind their last electrons, which only the basis holds in. CCSD(T) is a composite estimate of its basis limit in a vacuum, with ωB97M-V's solvation energy added: Hartree–Fock in quadruple zeta, MP2's correlation extrapolated from triple and quadruple zeta (both by PySCF), and Psi4's DLPNO-CCSD(T) less its local MP2 in triple zeta, with its normal cut-offs, but for a tight one on pairs and looser ones on triples. The bases are jun-cc-pV(n+d)Z for H, B to F and Al to Cl, cc-pwCVnZ for the d block, and aug-cc-pwCVnZ less its highest diffuse shell for the heavier p block, with core potentials from Cu on. The d block's outer cores and the heavier p block's d shells are correlated, and other cores are frozen. On 14 small reactions of ours, the local approximation was 0.014 eV (0.6% of their mean size) from canonical CCSD(T) on average, and at most 0.04 eV (3%), and bound every complex a little too weakly.", "charges_and_bond_orders": "Charges, Wiberg's bond orders (both in intrinsic atomic orbitals) and frontier levels are ωB97M-V's in SMD. Atoms are numbered by their lines in that point's own structure, and angles are in degrees.", "free_energies": "A free energy adds to each method's energy the zero-point and thermal terms of a rigid rotor and harmonic oscillator, with Grimme's free-rotor entropy for soft modes, at 1 mol/L. Each state is the lowest arrangement that was found for it, with no symmetry number or entropy of conformers, so values are for one bond. Changes of conformer and of hydrogen bonds, the moves of protons away from an intermediate's centre or within the reactants' and products' complexes, and a metal's uptake of water are all taken to be fast.", "barriers_and_rates": "The barrier is the largest rise in free energy along the path, from the separate reactants, their complex, or any intermediate that is reached before that rise's top. B3LYP-D4, with estimated thermal terms, judges which minima off the path are so reached. But where such a minimum seemed deep enough to raise the barrier, and its way in lay within about 30 kJ/mol of that top, ωB97M-V at 25 °C settles it for all methods. Every method's barrier is along the path that is lowest by ωB97M-V, which needn't be its own lowest. Rates are Eyring's, with no tunnelling or recrossing. The continuum is that of pure water at 25 °C at every temperature, which is a rough stand-in for a hot or concentrated bath, and its own entropy is counted in the energy. Bringing molecules together costs a gas's entropy here, so a barrier from the separate reactants probably grows too fast with temperature, by roughly 15 kJ/mol in 100 K, and these rates give no reliable activation energy."}, "known_errors": "These calculations missed their check against measurements, in every method. On 31 measured rates of molecules in water, ωB97M-V's barriers are 13 kJ/mol (17%) off on average, which is over a hundredfold in rate. It orders 49 of 53 clearly different pairs of molecules' rates rightly, but its differences are about as far off as the measured ones are large. Against 19 etch rates of Si, Ge and their compounds, each taken as one site's barrier, it's 27 kJ/mol (30%) off, and orders only 16 of 21 clear pairs rightly, so it doesn't predict selectivities. Its 22 activation energies are 30 kJ/mol (51%) too low on average. No molecule tested an oxidation, fluoride's attack on Si, or any bond of Si or Ge but Si–O, and nothing tested HfO₂, ZrO₂, a low-k film or any III–V compound but AlN. For metals, ωB97M-V's barriers are 15 kJ/mol (29%) too low on average for eight exchanges on dissolved Al and Ga. Against nine etch rates of metals' oxides they are 44 (54%) too low, and order only 8 of 14 clear pairs rightly. In our own tests, three new searches in place of the one, with an earlier and less thorough way of following them up, moved 102 barriers by 4 kJ/mol (6%) on average, 13 of them by over 10, and by at most 26. Converging and vibrating the structures again in a triple-zeta basis on every atom moved 21 smaller cases' barriers by 1.2 kJ/mol (1.4%) on average, and by at most 4. The forces leave out the grid's response. Adding it, on a finer grid, moved 34 structures' free energies by 0.3 kJ/mol on average (0.4% of a typical barrier), and by at most 3.", "separate_reactants": {"about": "The zero of every level is the cluster alone at 1 mol/L, and the etchant together with its waters at 1 mol/L, each in the continuum. Its metal has taken up no more water there, so the other levels include any that it then binds.", "cluster": {"centre": "Ti6", "centre's_charge": 1.53, "centre's_neighbours": [{"atoms": "Ti6–O5", "group": "O(Ti), which leaves", "length_ang": 1.803, "bond_order": 0.99, "charge": -0.75, "hydrogen_bonds_accepted": 0}, {"atoms": "Ti6–O7", "group": "OH", "length_ang": 1.813, "bond_order": 0.99, "charge": -0.79, "hydrogen_bonds_accepted": 0, "angle_from_the_leaving_atom": 113}, {"atoms": "Ti6–O8", "group": "OH", "length_ang": 1.843, "bond_order": 0.87, "charge": -0.8, "hydrogen_bonds_accepted": 1, "angle_from_the_leaving_atom": 102}, {"atoms": "Ti6–O9", "group": "OH", "length_ang": 1.822, "bond_order": 0.96, "charge": -0.8, "hydrogen_bonds_accepted": 0, "angle_from_the_leaving_atom": 112}], "highest_filled_eV": -11.124, "lowest_empty_eV": 0.459}, "etchant_with_its_waters": {"molecules": "H₂O₂ + 3 H₂O", "highest_filled_eV": -10.452}}, "mechanism": "binding first: the metal takes a new group, beside its waters or in place of one, and the bond breaks afterwards", "lowest_path_found": [{"point": "the reactants' complex", "molecules": "Ti₂H₁₂O₁₀ + H₂O₂", "free_energy_at_25_C_kJ_per_mol": {"ωB97M-V": 2.0, "PBE0-D3(BJ)": 15.9, "r²SCAN-D4": -5.7, "LC-ωPBE-D3(BJ)": 12.4, "ωB97M-V in C-PCM": -6.1}, "energy_without_thermal_terms_by_ωB97M-V_kJ_per_mol": -84.2, "centre": "Ti6", "centre's_charge": 1.47, "centre's_neighbours": [{"atoms": "Ti6–O5", "group": "O(Ti), which leaves", "length_ang": 1.896, "bond_order": 0.73, "charge": -0.74, "hydrogen_bonds_accepted": 0}, {"atoms": "Ti6–O7", "group": "OH", "length_ang": 1.902, "bond_order": 0.76, "charge": -0.8, "hydrogen_bonds_accepted": 1, "angle_from_the_leaving_atom": 91}, {"atoms": "Ti6–O8", "group": "OH", "length_ang": 1.846, "bond_order": 0.95, "charge": -0.79, "hydrogen_bonds_accepted": 0, "angle_from_the_leaving_atom": 97}, {"atoms": "Ti6–O9", "group": "OH", "length_ang": 1.854, "bond_order": 0.92, "charge": -0.8, "hydrogen_bonds_accepted": 0, "angle_from_the_leaving_atom": 162}, {"atoms": "Ti6–O12", "group": "OH₂", "length_ang": 2.21, "bond_order": 0.28, "charge": -0.72, "hydrogen_bonds_accepted": 0, "angle_from_the_leaving_atom": 81}, {"atoms": "Ti6–O14", "group": "OH₂", "length_ang": 2.303, "bond_order": 0.22, "charge": -0.74, "hydrogen_bonds_accepted": 0, "angle_from_the_leaving_atom": 83}]}, {"point": "saddle 1", "what": "Between the two ends of its descents, Ti6–O11 forms.", "unstable_mode_per_cm": "79i", "that_mode_mostly_changes": ["Ti6–O11"], "free_energy_at_25_C_kJ_per_mol": {"ωB97M-V": 3.8, "PBE0-D3(BJ)": 12.8, "r²SCAN-D4": -2.3, "LC-ωPBE-D3(BJ)": 10.6, "ωB97M-V in C-PCM": -6.5}, "energy_without_thermal_terms_by_ωB97M-V_kJ_per_mol": -68.3, "centre": "Ti6", "centre's_charge": 1.51, "centre's_neighbours": [{"atoms": "Ti6–O5", "group": "O(Ti), which leaves", "length_ang": 1.754, "bond_order": 1.19, "charge": -0.74, "hydrogen_bonds_accepted": 0}, {"atoms": "Ti6–O7", "group": "OH", "length_ang": 1.841, "bond_order": 0.91, "charge": -0.77, "hydrogen_bonds_accepted": 1, "angle_from_the_leaving_atom": 106}, {"atoms": "Ti6–O8", "group": "OH", "length_ang": 1.836, "bond_order": 0.92, "charge": -0.82, "hydrogen_bonds_accepted": 0, "angle_from_the_leaving_atom": 115}, {"atoms": "Ti6–O9", "group": "OH", "length_ang": 1.877, "bond_order": 0.75, "charge": -0.8, "hydrogen_bonds_accepted": 2, "angle_from_the_leaving_atom": 105}, {"atoms": "Ti6–O11", "group": "OH(O)", "length_ang": 3.019, "bond_order": 0.05, "charge": -0.45, "hydrogen_bonds_accepted": 0, "angle_from_the_leaving_atom": 78}], "other_imaginary_modes_counted_as_real_per_cm": ["7i"]}, {"point": "intermediate 1", "what": "an intermediate with the bond whole, and a new group other than water on the metal", "molecules": "Ti₂H₁₂O₁₁ + H₂O", "free_energy_at_25_C_kJ_per_mol": {"ωB97M-V": -0.4, "PBE0-D3(BJ)": 9.9, "r²SCAN-D4": -10.1, "LC-ωPBE-D3(BJ)": 6.9, "ωB97M-V in C-PCM": -14.5}, "energy_without_thermal_terms_by_ωB97M-V_kJ_per_mol": -78.3, "centre": "Ti6", "centre's_charge": 1.49, "centre's_neighbours": [{"atoms": "Ti6–O5", "group": "O(Ti), which leaves", "length_ang": 1.763, "bond_order": 1.17, "charge": -0.74, "hydrogen_bonds_accepted": 0}, {"atoms": "Ti6–O7", "group": "OH", "length_ang": 1.858, "bond_order": 0.87, "charge": -0.78, "hydrogen_bonds_accepted": 1, "angle_from_the_leaving_atom": 102}, {"atoms": "Ti6–O8", "group": "OH", "length_ang": 1.857, "bond_order": 0.88, "charge": -0.83, "hydrogen_bonds_accepted": 0, "angle_from_the_leaving_atom": 118}, {"atoms": "Ti6–O9", "group": "OH", "length_ang": 1.903, "bond_order": 0.7, "charge": -0.82, "hydrogen_bonds_accepted": 2, "angle_from_the_leaving_atom": 109}, {"atoms": "Ti6–O11", "group": "OH(O)", "length_ang": 2.354, "bond_order": 0.21, "charge": -0.41, "hydrogen_bonds_accepted": 0, "angle_from_the_leaving_atom": 83}]}, {"point": "saddle 2", "what": "Between the two ends of its descents, H28 moves from O10 to O12.", "unstable_mode_per_cm": "646i", "that_mode_mostly_changes": ["O12–H28", "O10–H28"], "free_energy_at_25_C_kJ_per_mol": {"ωB97M-V": 6.5, "PBE0-D3(BJ)": 14.8, "r²SCAN-D4": -11.3, "LC-ωPBE-D3(BJ)": 13.0, "ωB97M-V in C-PCM": -3.0}, "energy_without_thermal_terms_by_ωB97M-V_kJ_per_mol": -66.0, "centre": "Ti6", "centre's_charge": 1.5, "centre's_neighbours": [{"atoms": "Ti6–O5", "group": "O(Ti), which leaves", "length_ang": 1.805, "bond_order": 0.98, "charge": -0.73, "hydrogen_bonds_accepted": 0}, {"atoms": "Ti6–O7", "group": "OH", "length_ang": 1.844, "bond_order": 0.93, "charge": -0.8, "hydrogen_bonds_accepted": 0, "angle_from_the_leaving_atom": 102}, {"atoms": "Ti6–O8", "group": "OH", "length_ang": 1.883, "bond_order": 0.79, "charge": -0.82, "hydrogen_bonds_accepted": 1, "angle_from_the_leaving_atom": 112}, {"atoms": "Ti6–O9", "group": "OH", "length_ang": 1.867, "bond_order": 0.83, "charge": -0.8, "hydrogen_bonds_accepted": 1, "angle_from_the_leaving_atom": 113}, {"atoms": "Ti6–O10", "group": "OH(O)", "length_ang": 2.253, "bond_order": 0.27, "charge": -0.47, "hydrogen_bonds_accepted": 0, "angle_from_the_leaving_atom": 88}], "other_changing_bonds": [{"atoms": "O10–H28", "length_ang": 1.192, "bond_order": 0.43}, {"atoms": "O12–H28", "length_ang": 1.224, "bond_order": 0.4}]}, {"point": "intermediate 2", "what": "an intermediate with the bond whole, and a new group other than water on the metal", "molecules": "Ti₂H₁₂O₁₁ + H₂O", "free_energy_at_25_C_kJ_per_mol": {"ωB97M-V": -17.7, "PBE0-D3(BJ)": -3.5, "r²SCAN-D4": -32.9, "LC-ωPBE-D3(BJ)": -7.6, "ωB97M-V in C-PCM": -30.2}, "energy_without_thermal_terms_by_ωB97M-V_kJ_per_mol": -100.9, "centre": "Ti6", "centre's_charge": 1.44, "centre's_neighbours": [{"atoms": "Ti6–O5", "group": "O(Ti), which leaves", "length_ang": 1.774, "bond_order": 1.16, "charge": -0.72, "hydrogen_bonds_accepted": 0}, {"atoms": "Ti6–O7", "group": "OH", "length_ang": 1.937, "bond_order": 0.63, "charge": -0.83, "hydrogen_bonds_accepted": 2, "angle_from_the_leaving_atom": 93}, {"atoms": "Ti6–O8", "group": "OH", "length_ang": 1.85, "bond_order": 0.92, "charge": -0.81, "hydrogen_bonds_accepted": 0, "angle_from_the_leaving_atom": 102}, {"atoms": "Ti6–O9", "group": "OH₂", "length_ang": 2.298, "bond_order": 0.21, "charge": -0.73, "hydrogen_bonds_accepted": 0, "angle_from_the_leaving_atom": 171}, {"atoms": "Ti6–O10", "group": "OH(O)", "length_ang": 2.129, "bond_order": 0.3, "charge": -0.41, "hydrogen_bonds_accepted": 0, "angle_from_the_leaving_atom": 94}, {"atoms": "Ti6–O11", "group": "O(O)", "length_ang": 1.921, "bond_order": 0.67, "charge": -0.48, "hydrogen_bonds_accepted": 0, "angle_from_the_leaving_atom": 100}]}, {"point": "saddle 3", "what": "Between the two ends of its descents, Ti6–O10 goes from 2.13 to 1.95 Å and H28 moves from O10 to O12.", "unstable_mode_per_cm": "744i", "that_mode_mostly_changes": ["O12–H28", "O10–H28"], "free_energy_at_25_C_kJ_per_mol": {"ωB97M-V": -17.2, "PBE0-D3(BJ)": -7.1, "r²SCAN-D4": -39.4, "LC-ωPBE-D3(BJ)": -10.1, "ωB97M-V in C-PCM": -28.1}, "energy_without_thermal_terms_by_ωB97M-V_kJ_per_mol": -93.2, "centre": "Ti6", "centre's_charge": 1.44, "centre's_neighbours": [{"atoms": "Ti6–O5", "group": "O(Ti), which leaves", "length_ang": 1.796, "bond_order": 1.06, "charge": -0.73, "hydrogen_bonds_accepted": 0}, {"atoms": "Ti6–O7", "group": "OH", "length_ang": 1.947, "bond_order": 0.61, "charge": -0.83, "hydrogen_bonds_accepted": 2, "angle_from_the_leaving_atom": 92}, {"atoms": "Ti6–O8", "group": "OH", "length_ang": 1.859, "bond_order": 0.89, "charge": -0.83, "hydrogen_bonds_accepted": 0, "angle_from_the_leaving_atom": 102}, {"atoms": "Ti6–O9", "group": "OH₂", "length_ang": 2.309, "bond_order": 0.2, "charge": -0.73, "hydrogen_bonds_accepted": 0, "angle_from_the_leaving_atom": 171}, {"atoms": "Ti6–O10", "group": "OH(O)", "length_ang": 2.038, "bond_order": 0.41, "charge": -0.46, "hydrogen_bonds_accepted": 0, "angle_from_the_leaving_atom": 95}, {"atoms": "Ti6–O11", "group": "O(O)", "length_ang": 1.907, "bond_order": 0.7, "charge": -0.49, "hydrogen_bonds_accepted": 0, "angle_from_the_leaving_atom": 101}], "other_changing_bonds": [{"atoms": "O10–H28", "length_ang": 1.207, "bond_order": 0.42}, {"atoms": "O12–H28", "length_ang": 1.212, "bond_order": 0.41}]}, {"point": "intermediate 3", "what": "an intermediate with the bond whole, and a new group other than water on the metal", "molecules": "Ti₂H₁₂O₁₁ + H₂O", "free_energy_at_25_C_kJ_per_mol": {"ωB97M-V": -36.3, "PBE0-D3(BJ)": -20.6, "r²SCAN-D4": -51.0, "LC-ωPBE-D3(BJ)": -27.8, "ωB97M-V in C-PCM": -39.7}, "energy_without_thermal_terms_by_ωB97M-V_kJ_per_mol": -122.9, "centre": "Ti6", "centre's_charge": 1.42, "centre's_neighbours": [{"atoms": "Ti6–O5", "group": "O(Ti), which leaves", "length_ang": 1.957, "bond_order": 0.59, "charge": -0.71, "hydrogen_bonds_accepted": 0}, {"atoms": "Ti6–O7", "group": "OH₂", "length_ang": 2.189, "bond_order": 0.3, "charge": -0.72, "hydrogen_bonds_accepted": 0, "angle_from_the_leaving_atom": 85}, {"atoms": "Ti6–O8", "group": "OH₂", "length_ang": 2.162, "bond_order": 0.32, "charge": -0.71, "hydrogen_bonds_accepted": 0, "angle_from_the_leaving_atom": 87}, {"atoms": "Ti6–O9", "group": "OH", "length_ang": 1.881, "bond_order": 0.84, "charge": -0.85, "hydrogen_bonds_accepted": 0, "angle_from_the_leaving_atom": 161}, {"atoms": "Ti6–O10", "group": "O(O)", "length_ang": 1.879, "bond_order": 0.81, "charge": -0.46, "hydrogen_bonds_accepted": 0, "angle_from_the_leaving_atom": 99}, {"atoms": "Ti6–O11", "group": "O(O)", "length_ang": 1.876, "bond_order": 0.82, "charge": -0.45, "hydrogen_bonds_accepted": 0, "angle_from_the_leaving_atom": 98}, {"atoms": "Ti6–O14", "group": "OH₂", "length_ang": 2.289, "bond_order": 0.24, "charge": -0.73, "hydrogen_bonds_accepted": 0, "angle_from_the_leaving_atom": 81}]}, {"point": "saddle 4", "what": "Between the two ends of its descents, Ti6–O5 breaks.", "unstable_mode_per_cm": "79i", "that_mode_mostly_changes": ["O5–Ti6"], "free_energy_at_25_C_kJ_per_mol": {"ωB97M-V": 10.7, "PBE0-D3(BJ)": 28.6, "r²SCAN-D4": -1.9, "LC-ωPBE-D3(BJ)": 15.8, "ωB97M-V in C-PCM": 7.7}, "energy_without_thermal_terms_by_ωB97M-V_kJ_per_mol": -71.6, "centre": "Ti6", "centre's_charge": 1.44, "centre's_neighbours": [{"atoms": "Ti6–O5", "group": "O(Ti), which leaves", "length_ang": 2.832, "bond_order": 0.08, "charge": -0.7, "hydrogen_bonds_accepted": 1}, {"atoms": "Ti6–O7", "group": "OH₂", "length_ang": 2.134, "bond_order": 0.33, "charge": -0.73, "hydrogen_bonds_accepted": 0, "angle_from_the_leaving_atom": 77}, {"atoms": "Ti6–O8", "group": "OH₂", "length_ang": 2.194, "bond_order": 0.28, "charge": -0.72, "hydrogen_bonds_accepted": 0, "angle_from_the_leaving_atom": 60}, {"atoms": "Ti6–O9", "group": "OH", "length_ang": 1.859, "bond_order": 0.89, "charge": -0.82, "hydrogen_bonds_accepted": 0, "angle_from_the_leaving_atom": 80}, {"atoms": "Ti6–O10", "group": "O(O)", "length_ang": 1.865, "bond_order": 0.84, "charge": -0.45, "hydrogen_bonds_accepted": 0, "angle_from_the_leaving_atom": 169}, {"atoms": "Ti6–O11", "group": "O(O)", "length_ang": 1.875, "bond_order": 0.8, "charge": -0.47, "hydrogen_bonds_accepted": 0, "angle_from_the_leaving_atom": 142}, {"atoms": "Ti6–O12", "group": "OH", "length_ang": 1.926, "bond_order": 0.69, "charge": -0.82, "hydrogen_bonds_accepted": 1, "angle_from_the_leaving_atom": 81}]}, {"point": "the products' complex", "molecules": "TiH₆O₆ + TiH₄O₄ + 2 H₂O", "free_energy_at_25_C_kJ_per_mol": {"ωB97M-V": -3.2, "PBE0-D3(BJ)": -5.4, "r²SCAN-D4": -23.8, "LC-ωPBE-D3(BJ)": -1.6, "ωB97M-V in C-PCM": 1.1}, "energy_without_thermal_terms_by_ωB97M-V_kJ_per_mol": -84.8, "centre": "Ti6", "centre's_charge": 1.47, "centre's_neighbours": [{"atoms": "Ti6–O5", "group": "OH(Ti), which leaves", "length_ang": 4.88, "bond_order": 0, "charge": -0.81, "hydrogen_bonds_accepted": 1}, {"atoms": "Ti6–O7", "group": "OH", "length_ang": 1.892, "bond_order": 0.75, "charge": -0.82, "hydrogen_bonds_accepted": 1}, {"atoms": "Ti6–O8", "group": "OH", "length_ang": 1.879, "bond_order": 0.79, "charge": -0.82, "hydrogen_bonds_accepted": 1}, {"atoms": "Ti6–O9", "group": "OH₂", "length_ang": 2.195, "bond_order": 0.29, "charge": -0.72, "hydrogen_bonds_accepted": 0}, {"atoms": "Ti6–O10", "group": "O(O)", "length_ang": 1.858, "bond_order": 0.86, "charge": -0.43, "hydrogen_bonds_accepted": 0}, {"atoms": "Ti6–O11", "group": "O(O)", "length_ang": 1.865, "bond_order": 0.84, "charge": -0.44, "hydrogen_bonds_accepted": 0}, {"atoms": "Ti6–O12", "group": "OH₂", "length_ang": 2.143, "bond_order": 0.33, "charge": -0.71, "hydrogen_bonds_accepted": 0}]}], "barrier": {"at_25_C_kJ_per_mol": {"ωB97M-V": 47.0, "PBE0-D3(BJ)": 49.2, "r²SCAN-D4": 49.0, "LC-ωPBE-D3(BJ)": 43.7, "ωB97M-V in C-PCM": 47.4}, "range_over_the_methods_kJ_per_mol": 5.5, "that_range_as_percent_of_ωB97M-V's_barrier": 12, "by_ωB97M-V_it_runs": "from intermediate 3 to saddle 4", "its_parts_by_ωB97M-V_kJ_per_mol": {"energy_in_a_vacuum": 57.9, "the_continuum": -6.6, "zero_point_energy": -3.7, "thermal_enthalpy": -0.9, "minus_T_times_entropy": 0.3}, "the_same_rise_by_the_structures'_B3LYP-D4_kJ_per_mol": 53.1}, "rates": [{"celsius": 25, "barrier_by_ωB97M-V_kJ_per_mol": 47.0, "log10_of_the_rate_per_second_with_1_mol_per_L_of_etchant": {"ωB97M-V": 4.6, "PBE0-D3(BJ)": 4.2, "r²SCAN-D4": 4.2, "LC-ωPBE-D3(BJ)": 5.1, "ωB97M-V in C-PCM": 4.5}}, {"celsius": 80, "barrier_by_ωB97M-V_kJ_per_mol": 47.1, "log10_of_the_rate_per_second_with_1_mol_per_L_of_etchant": {"ωB97M-V": 5.9, "PBE0-D3(BJ)": 5.6, "r²SCAN-D4": 5.6, "LC-ωPBE-D3(BJ)": 6.4, "ωB97M-V in C-PCM": 5.8}}], "another_path": {"mechanism": "binding first: the metal takes a new group, beside its waters or in place of one, and the bond breaks afterwards", "points": ["the reactants' complex", "saddle 1", "intermediate 1", "saddle 2", "intermediate 2", "saddle 3", "intermediate 3", {"point": "saddle 5", "what": "Between the two ends of its descents, H25 moves from O3 to O13 and H27 moves from O13 to O5.", "unstable_mode_per_cm": "752i", "that_mode_mostly_changes": ["O5–H27", "O13–H27"], "free_energy_at_25_C_kJ_per_mol": {"ωB97M-V": 14.4, "PBE0-D3(BJ)": 13.0, "r²SCAN-D4": -13.7, "LC-ωPBE-D3(BJ)": 16.2, "ωB97M-V in C-PCM": 11.9}, "energy_without_thermal_terms_by_ωB97M-V_kJ_per_mol": -59.4, "centre": "Ti6", "centre's_charge": 1.48, "centre's_neighbours": [{"atoms": "Ti6–O5", "group": "O(Ti), which leaves", "length_ang": 1.856, "bond_order": 0.84, "charge": -0.81, "hydrogen_bonds_accepted": 1}, {"atoms": "Ti6–O8", "group": "OH", "length_ang": 1.932, "bond_order": 0.64, "charge": -0.83, "hydrogen_bonds_accepted": 2, "angle_from_the_leaving_atom": 95}, {"atoms": "Ti6–O9", "group": "OH", "length_ang": 1.828, "bond_order": 0.96, "charge": -0.8, "hydrogen_bonds_accepted": 0, "angle_from_the_leaving_atom": 111}, {"atoms": "Ti6–O10", "group": "O(O)", "length_ang": 1.881, "bond_order": 0.75, "charge": -0.49, "hydrogen_bonds_accepted": 0, "angle_from_the_leaving_atom": 126}, {"atoms": "Ti6–O11", "group": "O(O)", "length_ang": 1.915, "bond_order": 0.66, "charge": -0.48, "hydrogen_bonds_accepted": 1, "angle_from_the_leaving_atom": 99}], "other_changing_bonds": [{"atoms": "O5–H27", "length_ang": 1.269, "bond_order": 0.36}, {"atoms": "O13–H27", "length_ang": 1.166, "bond_order": 0.46}]}, {"point": "intermediate 4", "what": "an intermediate with the bond whole, and a new group other than water on the metal", "molecules": "Ti₂H₁₂O₁₁ + H₂O", "free_energy_at_25_C_kJ_per_mol": {"ωB97M-V": -25.9, "PBE0-D3(BJ)": -11.5, "r²SCAN-D4": -40.2, "LC-ωPBE-D3(BJ)": -19.2, "ωB97M-V in C-PCM": -32.4}, "energy_without_thermal_terms_by_ωB97M-V_kJ_per_mol": -109.5, "centre": "Ti6", "centre's_charge": 1.44, "centre's_neighbours": [{"atoms": "Ti6–O5", "group": "OH(Ti), which leaves", "length_ang": 2.039, "bond_order": 0.46, "charge": -0.82, "hydrogen_bonds_accepted": 0}, {"atoms": "Ti6–O7", "group": "OH", "length_ang": 1.862, "bond_order": 0.91, "charge": -0.81, "hydrogen_bonds_accepted": 0, "angle_from_the_leaving_atom": 162}, {"atoms": "Ti6–O8", "group": "OH₂", "length_ang": 2.16, "bond_order": 0.32, "charge": -0.72, "hydrogen_bonds_accepted": 0, "angle_from_the_leaving_atom": 84}, {"atoms": "Ti6–O9", "group": "OH₂", "length_ang": 2.245, "bond_order": 0.26, "charge": -0.73, "hydrogen_bonds_accepted": 0, "angle_from_the_leaving_atom": 81}, {"atoms": "Ti6–O10", "group": "O(O)", "length_ang": 1.872, "bond_order": 0.83, "charge": -0.45, "hydrogen_bonds_accepted": 0, "angle_from_the_leaving_atom": 95}, {"atoms": "Ti6–O11", "group": "O(O)", "length_ang": 1.876, "bond_order": 0.82, "charge": -0.44, "hydrogen_bonds_accepted": 0, "angle_from_the_leaving_atom": 96}, {"atoms": "Ti6–O12", "group": "OH₂", "length_ang": 2.153, "bond_order": 0.33, "charge": -0.71, "hydrogen_bonds_accepted": 0, "angle_from_the_leaving_atom": 86}]}, {"point": "saddle 6", "what": "Between the two ends of its descents, Ti6–O5 breaks.", "unstable_mode_per_cm": "88i", "that_mode_mostly_changes": ["O5–Ti6"], "free_energy_at_25_C_kJ_per_mol": {"ωB97M-V": 0.6, "PBE0-D3(BJ)": 11.3, "r²SCAN-D4": -16.6, "LC-ωPBE-D3(BJ)": 7.2, "ωB97M-V in C-PCM": -5.6}, "energy_without_thermal_terms_by_ωB97M-V_kJ_per_mol": -84.3, "centre": "Ti6", "centre's_charge": 1.46, "centre's_neighbours": [{"atoms": "Ti6–O5", "group": "OH(Ti), which leaves", "length_ang": 2.664, "bond_order": 0.11, "charge": -0.81, "hydrogen_bonds_accepted": 0}, {"atoms": "Ti6–O7", "group": "OH", "length_ang": 1.915, "bond_order": 0.72, "charge": -0.83, "hydrogen_bonds_accepted": 1, "angle_from_the_leaving_atom": 72}, {"atoms": "Ti6–O8", "group": "OH₂", "length_ang": 2.142, "bond_order": 0.33, "charge": -0.71, "hydrogen_bonds_accepted": 0, "angle_from_the_leaving_atom": 84}, {"atoms": "Ti6–O9", "group": "OH", "length_ang": 1.922, "bond_order": 0.69, "charge": -0.83, "hydrogen_bonds_accepted": 1, "angle_from_the_leaving_atom": 77}, {"atoms": "Ti6–O10", "group": "O(O)", "length_ang": 1.858, "bond_order": 0.86, "charge": -0.43, "hydrogen_bonds_accepted": 0, "angle_from_the_leaving_atom": 147}, {"atoms": "Ti6–O11", "group": "O(O)", "length_ang": 1.855, "bond_order": 0.87, "charge": -0.42, "hydrogen_bonds_accepted": 0, "angle_from_the_leaving_atom": 167}, {"atoms": "Ti6–O12", "group": "OH₂", "length_ang": 2.165, "bond_order": 0.31, "charge": -0.7, "hydrogen_bonds_accepted": 0, "angle_from_the_leaving_atom": 66}]}, "the products' complex"], "barrier_at_25_C_kJ_per_mol": {"ωB97M-V": 50.7, "PBE0-D3(BJ)": 33.6, "r²SCAN-D4": 37.3, "LC-ωPBE-D3(BJ)": 44.0, "ωB97M-V in C-PCM": 51.6}}, "other_minima": [{"point": "intermediate 5", "what": "an intermediate with the bond whole, and a new group other than water on the metal", "molecules": "Ti₂H₁₂O₁₁ + H₂O", "free_energy_at_25_C_kJ_per_mol": {"ωB97M-V": -8.2, "PBE0-D3(BJ)": 6.6, "r²SCAN-D4": -20.9, "LC-ωPBE-D3(BJ)": 0.8, "ωB97M-V in C-PCM": -21.7}, "energy_without_thermal_terms_by_ωB97M-V_kJ_per_mol": -88.3, "centre": "Ti6", "centre's_charge": 1.5, "centre's_neighbours": [{"atoms": "Ti6–O5", "group": "OH(Ti), which leaves", "length_ang": 2.093, "bond_order": 0.38, "charge": -0.82, "hydrogen_bonds_accepted": 0}, {"atoms": "Ti6–O7", "group": "OH", "length_ang": 1.854, "bond_order": 0.9, "charge": -0.82, "hydrogen_bonds_accepted": 0, "angle_from_the_leaving_atom": 85}, {"atoms": "Ti6–O8", "group": "OH", "length_ang": 1.845, "bond_order": 0.96, "charge": -0.79, "hydrogen_bonds_accepted": 0, "angle_from_the_leaving_atom": 171}, {"atoms": "Ti6–O9", "group": "OH", "length_ang": 1.96, "bond_order": 0.59, "charge": -0.82, "hydrogen_bonds_accepted": 2, "angle_from_the_leaving_atom": 80}, {"atoms": "Ti6–O10", "group": "OH(O)", "length_ang": 2.165, "bond_order": 0.28, "charge": -0.4, "hydrogen_bonds_accepted": 0, "angle_from_the_leaving_atom": 85}, {"atoms": "Ti6–O11", "group": "O(O)", "length_ang": 1.903, "bond_order": 0.73, "charge": -0.46, "hydrogen_bonds_accepted": 0, "angle_from_the_leaving_atom": 91}]}], "ways_into_side_wells": [{"from": "intermediate 4", "to": "intermediate 5", "point": "saddle 7", "what": "Between the two ends of its descents, Ti6–O10 goes from 1.98 to 2.16 Å and H28 moves from O12 to O10.", "unstable_mode_per_cm": "588i", "that_mode_mostly_changes": ["O10–H28", "O12–H28"], "free_energy_at_25_C_kJ_per_mol": {"ωB97M-V": -1.3, "PBE0-D3(BJ)": 10.1, "r²SCAN-D4": -20.3, "LC-ωPBE-D3(BJ)": 4.8, "ωB97M-V in C-PCM": -13.5}, "energy_without_thermal_terms_by_ωB97M-V_kJ_per_mol": -74.4, "centre": "Ti6", "centre's_charge": 1.48, "centre's_neighbours": [{"atoms": "Ti6–O5", "group": "OH(Ti), which leaves", "length_ang": 2.133, "bond_order": 0.34, "charge": -0.81, "hydrogen_bonds_accepted": 0}, {"atoms": "Ti6–O7", "group": "OH", "length_ang": 1.883, "bond_order": 0.81, "charge": -0.86, "hydrogen_bonds_accepted": 0, "angle_from_the_leaving_atom": 81}, {"atoms": "Ti6–O8", "group": "OH", "length_ang": 1.849, "bond_order": 0.94, "charge": -0.8, "hydrogen_bonds_accepted": 0, "angle_from_the_leaving_atom": 170}, {"atoms": "Ti6–O9", "group": "OH", "length_ang": 1.975, "bond_order": 0.56, "charge": -0.83, "hydrogen_bonds_accepted": 2, "angle_from_the_leaving_atom": 80}, {"atoms": "Ti6–O10", "group": "O(O)", "length_ang": 2.034, "bond_order": 0.43, "charge": -0.46, "hydrogen_bonds_accepted": 1, "angle_from_the_leaving_atom": 85}, {"atoms": "Ti6–O11", "group": "O(O)", "length_ang": 1.889, "bond_order": 0.76, "charge": -0.47, "hydrogen_bonds_accepted": 1, "angle_from_the_leaving_atom": 92}], "other_changing_bonds": [{"atoms": "O10–H28", "length_ang": 1.248, "bond_order": 0.38}, {"atoms": "O12–H28", "length_ang": 1.168, "bond_order": 0.46}]}], "net_reaction": {"about": "That bond's reaction with the neutral reagent, between separate molecules in the continuum with no explicit water, each at 1 mol/L but for water, which is pure. Against eight measured equilibria, ωB97M-V's net reactions are 28 kJ/mol (109%) too favourable for the four in which HF replaces a borate's OH, and 6 (47%) off on average for the rest.", "smiles": "OO + [OH][Ti]([OH])([OH])[O][Ti]([OH])([OH])[OH] >> O[O][Ti]([OH])([OH])[OH] + [OH][Ti]([OH])([OH])[OH]", "free_energy_at_25_C_kJ_per_mol": {"ωB97M-V": 9.8, "PBE0-D3(BJ)": 14.6, "r²SCAN-D4": 4.4, "LC-ωPBE-D3(BJ)": 14.7, "CCSD(T)": 18.4, "ωB97M-V in C-PCM": 8.1}, "energy_without_thermal_terms_by_ωB97M-V_kJ_per_mol": 22.6}, "other_saddles_or_held_points": {"about": "These are the structures' own B3LYP-D4 energies, with no thermal terms, above the reactants' complex. None is on the paths above.", "list": [{"between": ["the products' complex", "intermediate 5"], "is_a_saddle": true, "energy_kJ_per_mol": 28.5, "changing_bonds_ang": ["O–Ti 2.76"]}, {"between": ["the reactants' complex", "intermediate 2"], "is_a_saddle": true, "energy_kJ_per_mol": 38.3, "changing_bonds_ang": ["Ti–O 2.28", "O–H 1.25", "O–H 1.17"]}, {"between": ["intermediate 5", "an intermediate with the bond whole, and a new group other than water on the metal"], "is_a_saddle": true, "energy_kJ_per_mol": 45.1, "changing_bonds_ang": ["O–H 1.29", "O–H 1.13"]}, {"between": ["intermediate 5", "intermediate 2"], "is_a_saddle": true, "energy_kJ_per_mol": 51.4, "changing_bonds_ang": ["O–H 1.28", "O–H 1.15"]}, {"between": ["the reactants' complex", "an intermediate with the bond whole, and a new group other than water on the metal"], "is_a_saddle": true, "energy_kJ_per_mol": 58.9, "changing_bonds_ang": ["Ti–O 3.23"]}, {"between": ["intermediate 1", "an intermediate with the bond whole, and a new group other than water on the metal"], "is_a_saddle": true, "energy_kJ_per_mol": 66.6, "changing_bonds_ang": ["O–H 1.20", "O–H 1.22"]}]}, "starts_in_the_search": 9983, "series": ["M(OH)₃–OM(OH)₃, in which what changes is the element M", "Ti(OH)₃–OTi(OH)₃ with each etchant"], "structures_ang": {"the separate cluster": ["O -1.790 0.089 1.139", "Ti -1.067 1.429 0.166", "O -0.587 2.858 1.194", "O -2.197 2.038 -1.131", "O 0.405 0.627 -0.563", "Ti 1.207 -0.985 -0.468", "O 2.856 -0.917 0.282", "O 0.030 -1.947 0.574", "O 1.415 -1.752 -2.107", "H -1.312 -0.775 1.121", "H -0.229 2.789 2.094", "H -2.827 1.477 -1.610", "H 3.134 -0.312 0.989", "H 0.258 -2.747 1.076", "H 0.703 -1.872 -2.757"], "the reactants' complex": ["O 1.845 1.839 0.262", "Ti 0.326 1.642 -0.867", "O 1.183 0.750 -2.267", "O -0.311 3.106 -1.812", "O -0.767 0.312 -0.453", "Ti -1.085 -1.541 -0.203", "O -1.450 -1.262 1.642", "O -2.790 -1.572 -0.911", "O -0.860 -3.381 -0.205", "O -0.087 0.713 2.735", "O 1.284 0.381 2.429", "O -0.092 -1.615 -2.176", "O -0.650 2.663 0.892", "O 1.128 -1.554 0.433", "H 2.682 1.490 -0.083", "H -1.057 3.634 -1.490", "H -0.605 -0.059 2.336", "H -1.490 -2.047 2.211", "H -3.285 -0.742 -1.003", "H -0.064 -3.918 -0.325", "H 0.471 -0.813 -2.348", "H 1.518 1.013 1.683", "H 1.802 1.155 -2.894", "H 0.464 -2.390 -2.347", "H -0.533 2.063 1.671", "H -0.249 3.509 1.146", "H 1.251 -0.950 1.202", "H 1.419 -2.425 0.742"], "saddle 1": ["O 1.370 1.908 -2.222", "Ti 0.809 0.289 -1.545", "O -0.847 0.094 -2.449", "O 1.815 -0.804 -2.655", "O -0.081 1.006 -0.002", "Ti -1.132 0.773 1.383", "O -0.139 1.211 2.870", "O -2.635 1.827 1.404", "O -1.475 -1.072 1.414", "O -3.188 -1.364 -0.651", "O -2.957 0.036 -0.906", "O 2.524 0.166 -0.200", "O 2.424 0.379 2.450", "O 0.377 -1.718 -0.524", "H -0.287 -1.644 0.203", "H -0.867 -0.454 -3.249", "H 2.089 -1.718 -2.490", "H -0.531 1.275 3.757", "H 1.531 0.718 2.704", "H 0.009 -2.363 -1.147", "H -2.641 -1.493 0.166", "H -2.176 0.028 -1.542", "H 3.129 -0.573 -0.369", "H 2.452 0.254 0.795", "H 3.050 1.056 2.751", "H -3.219 1.793 0.627", "H -1.544 -1.578 2.239", "H 2.139 1.966 -2.810"], "intermediate 1": ["O 1.423 1.882 -2.349", "Ti 0.925 0.287 -1.584", "O -0.742 -0.005 -2.472", "O 1.969 -0.806 -2.648", "O -0.002 1.030 -0.072", "Ti -1.233 0.710 1.148", "O -0.279 0.934 2.727", "O -2.550 1.989 1.425", "O -1.539 -1.165 1.264", "O -3.282 -1.011 -0.654", "O -2.583 0.244 -0.723", "O 2.600 0.274 -0.211", "O 2.274 0.109 2.408", "O 0.521 -1.710 -0.506", "H -0.229 -1.670 0.136", "H -0.804 -0.730 -3.111", "H 2.293 -1.701 -2.472", "H -0.694 0.833 3.599", "H 1.358 0.431 2.611", "H 0.298 -2.421 -1.125", "H -2.796 -1.428 0.107", "H -1.910 0.103 -1.484", "H 3.304 -0.356 -0.428", "H 2.462 0.221 0.782", "H 2.869 0.717 2.872", "H -3.202 2.160 0.729", "H -1.455 -1.633 2.108", "H 1.003 2.713 -2.078"], "saddle 2": ["O -2.302 0.958 -2.402", "Ti -1.146 0.917 -0.497", "O -2.186 -1.089 -0.305", "O -2.693 1.628 0.218", "O -0.190 0.455 1.008", "Ti 1.235 -0.463 1.627", "O 1.659 0.464 3.164", "O 0.741 -2.094 2.428", "O 2.806 -0.086 0.691", "O 1.014 -1.844 -0.139", "O -0.049 -2.810 0.071", "O -0.033 -0.318 -1.683", "O 2.463 2.269 -0.725", "O -0.230 2.407 -0.964", "H -3.270 0.985 -2.334", "H 2.629 1.420 -0.247", "H -2.094 0.230 -3.010", "H 1.024 0.694 3.860", "H -3.601 1.330 0.057", "H -1.532 -1.813 -0.145", "H 3.218 -0.741 0.106", "H 2.905 2.168 -1.582", "H 0.002 -2.882 1.061", "H 0.638 0.157 -2.197", "H 0.471 -2.112 3.359", "H -2.791 -1.110 0.453", "H 0.765 2.402 -0.911", "H 0.546 -1.119 -0.961"], "intermediate 2": ["O -1.303 0.307 2.713", "Ti -1.323 0.870 -1.319", "O -2.603 0.024 -2.332", "O -1.896 2.596 -1.686", "O -0.627 -0.668 -0.436", "Ti 0.899 -1.381 0.123", "O 1.113 -0.060 1.524", "O 0.330 -3.021 0.762", "O 2.994 -1.948 0.876", "O 2.088 -0.391 -1.340", "O 1.715 -1.787 -1.567", "O 0.188 0.843 -2.505", "O -2.580 0.939 0.460", "O 0.036 1.988 0.157", "H -0.382 0.131 2.389", "H 3.384 -2.715 0.426", "H -1.608 -0.534 3.085", "H 1.967 0.078 1.961", "H -1.686 3.402 -1.193", "H -2.610 -0.943 -2.414", "H 3.072 -2.137 1.825", "H 0.535 1.336 0.719", "H -3.008 1.795 0.616", "H 0.370 1.636 -3.032", "H 0.949 -3.699 1.071", "H -2.130 0.688 1.321", "H 0.712 2.508 -0.305", "H 1.404 0.146 -1.899"], "saddle 3": ["O -1.330 0.327 2.696", "Ti -1.362 0.839 -1.257", "O -2.610 0.020 -2.315", "O -1.828 2.573 -1.724", "O -0.654 -0.677 -0.403", "Ti 0.921 -1.365 0.117", "O 1.103 -0.055 1.547", "O 0.408 -3.040 0.738", "O 3.033 -1.894 0.886", "O 2.008 -0.401 -1.313", "O 1.704 -1.815 -1.563", "O 0.232 0.769 -2.453", "O -2.604 0.961 0.470", "O 0.024 1.975 0.176", "H -0.407 0.143 2.382", "H 3.434 -2.640 0.412", "H -1.644 -0.508 3.076", "H 1.949 0.098 1.992", "H -1.501 3.403 -1.347", "H -2.694 -0.946 -2.338", "H 3.081 -2.132 1.825", "H 0.529 1.329 0.741", "H -3.027 1.822 0.614", "H 0.498 1.579 -2.912", "H 1.019 -3.783 0.852", "H -2.155 0.709 1.338", "H 0.691 2.496 -0.294", "H 1.181 0.214 -1.942"], "intermediate 3": ["O -1.492 1.688 -1.257", "Ti -1.089 -0.156 -1.291", "O -2.415 -1.385 -1.699", "O 0.718 -0.634 -1.684", "O -0.888 -0.305 0.433", "Ti -0.020 0.459 2.011", "O -0.351 2.384 1.022", "O 0.985 -1.443 2.220", "O 1.259 1.300 3.105", "O -1.096 -0.319 3.342", "O -1.562 0.989 2.939", "O -1.252 0.192 -3.573", "O 1.449 -2.702 -0.072", "O 1.730 0.574 0.540", "H -1.670 2.191 -2.066", "H -2.767 -1.951 -0.994", "H 1.035 -0.590 -2.599", "H -0.824 2.278 0.147", "H 0.506 -2.075 2.778", "H 2.157 1.493 2.802", "H -1.234 -0.615 -4.112", "H -0.603 0.788 -3.980", "H 1.982 1.494 0.366", "H 1.514 0.187 -0.344", "H 1.241 -2.009 -0.748", "H 1.181 -1.927 1.362", "H 2.387 -2.911 -0.196", "H -0.879 3.006 1.545"], "saddle 4": ["O 1.134 -0.398 1.535", "Ti -0.588 0.414 1.309", "O -1.396 -1.436 0.527", "O -0.498 1.871 2.500", "O -0.344 1.064 -0.213", "Ti 0.919 -0.267 -2.371", "O 2.273 -0.560 -0.749", "O 1.370 1.840 -1.960", "O -0.566 0.433 -3.244", "O 1.721 -1.433 -3.585", "O 2.345 -0.118 -3.579", "O -0.053 -1.760 -1.639", "O -1.131 -0.887 3.347", "O -2.791 0.668 1.469", "H 1.327 -0.967 2.295", "H -0.885 -1.647 -0.328", "H -0.348 2.756 2.136", "H 3.048 0.023 -0.727", "H 2.274 2.040 -1.671", "H -0.559 1.364 -3.513", "H -1.314 -2.207 1.109", "H -3.310 0.255 0.760", "H -0.507 -0.713 4.070", "H 0.308 -2.652 -1.746", "H 0.788 1.906 -1.156", "H -1.997 -0.630 3.702", "H -3.096 1.588 1.528", "H 1.876 -0.549 0.192"], "the products' complex": ["O 0.103 2.066 -1.085", "Ti 1.703 1.388 -0.634", "O 2.914 2.041 -1.840", "O 1.652 -0.425 -0.700", "O 2.165 1.847 1.102", "Ti -1.879 -0.804 0.449", "O -2.128 0.617 -0.775", "O -0.202 -1.514 0.911", "O -1.328 0.883 1.741", "O -3.165 -0.991 1.778", "O -3.282 -1.997 0.745", "O -1.727 -1.987 -1.331", "O 0.968 0.151 2.892", "O 0.288 -1.333 -2.914", "H -0.754 1.552 -1.011", "H 1.530 0.758 2.350", "H 0.993 -0.896 -0.108", "H -2.501 0.396 -1.643", "H 3.867 1.869 -1.766", "H -1.094 1.682 1.241", "H -0.533 0.688 2.307", "H 0.919 -1.014 -2.226", "H 2.028 2.748 1.438", "H -0.965 -1.779 -1.954", "H 0.213 -1.208 1.742", "H 1.210 0.297 3.819", "H 0.725 -2.089 -3.335", "H -1.720 -2.947 -1.192"], "saddle 5": ["O 1.118 3.199 -0.972", "Ti 0.480 1.867 0.126", "O 2.094 1.346 0.946", "O -0.154 2.873 1.523", "O -0.505 0.220 0.718", "Ti -1.579 -1.048 -0.109", "O 1.637 -2.825 0.797", "O -0.134 -1.934 -1.035", "O -2.237 -2.232 1.119", "O -2.499 -0.814 -1.734", "O -2.999 0.097 -0.691", "O 1.085 0.478 -1.521", "O 1.082 -0.747 2.275", "O -1.355 2.158 -1.046", "H -0.614 2.456 2.269", "H 2.798 1.045 0.350", "H 0.905 0.773 -2.426", "H 0.862 3.404 -1.883", "H -0.291 -2.392 -1.874", "H -2.796 -3.000 0.921", "H -1.249 2.332 -1.993", "H 1.345 -3.677 1.155", "H -2.074 1.470 -0.957", "H 0.724 -0.445 -1.448", "H 1.767 -0.072 2.034", "H 1.356 -1.600 1.798", "H 0.239 -0.324 1.590", "H 0.994 -2.607 0.069"], "intermediate 4": ["O 2.559 1.938 -0.249", "Ti 0.836 1.704 -0.860", "O -0.543 2.680 -0.007", "O 0.409 0.159 -1.916", "O 0.569 0.391 0.706", "Ti -0.869 -0.713 1.640", "O -2.366 -1.773 1.960", "O -2.132 0.974 1.164", "O -1.447 -1.095 -0.495", "O 0.092 -0.929 3.233", "O -0.803 0.203 3.276", "O 0.327 -2.424 1.112", "O 1.700 -2.115 -1.134", "O 0.940 2.772 -2.339", "H 3.202 2.395 -0.815", "H 2.636 -1.923 -0.968", "H 0.336 0.284 -2.874", "H -2.860 -2.244 1.274", "H -1.589 1.707 0.735", "H -0.804 -0.677 -1.131", "H -1.490 -2.034 -0.731", "H 0.455 2.832 -3.175", "H 1.437 0.061 0.986", "H 0.879 -2.326 0.277", "H -2.792 0.723 0.498", "H 1.318 -1.267 -1.475", "H -0.936 3.417 -0.500", "H 0.934 -2.721 1.807"], "saddle 6": ["O 2.395 -0.391 1.131", "Ti 1.811 0.895 -0.563", "O 1.814 -0.725 -1.535", "O 3.421 1.742 -0.298", "O 0.322 1.022 0.590", "Ti -1.404 -0.986 0.890", "O -2.259 0.392 -0.129", "O -0.637 -1.653 -0.996", "O 0.222 -1.707 1.618", "O -2.767 -1.734 1.908", "O -2.500 -2.470 0.691", "O -1.364 0.406 2.547", "O -1.417 1.359 -2.506", "O 1.129 1.953 -1.857", "H 1.597 -0.965 1.374", "H -1.998 2.088 -2.769", "H 3.962 1.608 0.496", "H -1.781 1.030 -1.640", "H -1.191 -1.431 -1.760", "H 3.135 -0.994 0.961", "H 0.353 -2.654 1.454", "H 1.820 -0.648 -2.503", "H -0.412 1.523 0.197", "H -1.229 0.006 3.421", "H 0.289 -1.344 -1.221", "H -2.935 0.918 0.324", "H 0.193 1.817 -2.179", "H -0.568 0.942 2.355"], "intermediate 5": ["O -2.367 2.243 0.017", "Ti -1.848 0.489 0.012", "O -1.262 0.735 2.109", "O -1.030 -1.502 0.350", "O 0.108 0.901 -0.278", "Ti 1.777 0.102 -1.256", "O 2.638 1.637 -0.674", "O 3.238 -0.804 -1.928", "O 1.531 -1.261 0.132", "O 0.331 -0.722 -2.641", "O 1.025 0.521 -2.952", "O -1.974 0.103 -1.835", "O 1.162 -0.241 2.622", "O -3.431 -0.280 0.572", "H -2.396 2.799 0.811", "H 1.812 0.456 2.797", "H -0.020 -1.517 0.299", "H 3.571 1.763 -0.905", "H -1.269 -1.898 1.202", "H -0.348 0.389 2.338", "H 2.045 -2.076 0.039", "H 1.404 -0.608 1.733", "H 0.249 1.852 -0.154", "H -2.736 -0.411 -2.148", "H 3.832 -1.369 -1.412", "H -1.874 0.336 2.747", "H -3.554 -1.216 0.791", "H -0.614 -0.421 -2.389"], "saddle 7": ["O -2.371 2.265 -0.106", "Ti -1.776 0.567 0.142", "O -1.140 0.908 2.126", "O -0.933 -1.441 0.607", "O 0.109 0.965 -0.295", "Ti 1.748 0.072 -1.330", "O 2.531 1.736 -0.926", "O 3.272 -0.784 -1.933", "O 1.613 -1.165 0.204", "O 0.313 -0.834 -2.450", "O 0.945 0.359 -3.015", "O -1.873 -0.108 -1.731", "O 1.335 0.164 2.536", "O -3.338 -0.194 0.701", "H -3.243 2.591 0.168", "H 1.526 -0.364 1.713", "H -1.303 -2.146 0.054", "H 3.463 1.846 -1.172", "H 0.064 -1.452 0.452", "H -0.194 0.614 2.339", "H 2.159 -1.964 0.176", "H 1.438 -0.459 3.272", "H 0.377 1.853 -0.011", "H -2.558 -0.764 -1.936", "H 3.890 -1.259 -1.358", "H -1.715 0.546 2.819", "H -3.501 -1.070 1.082", "H -0.840 -0.482 -2.125"]}, "run_times": ["search by a learned potential (OrbMol-v2) plus a model of solvation (28 atoms): 1,007 s on 32 vCPUs (AMD EPYC).", "convergence of saddles, with the descents to their ends, by B3LYP-D4 in C-PCM water, in PySCF, 31 runs (28 atoms): 465 to 5,303 s each on 16 vCPUs (AMD EPYC, Intel Xeon).", "relaxation of the lowest candidates by B3LYP-D4 in C-PCM water, in PySCF, 17 runs (28 atoms): 185 to 1,500 s each on 16 vCPUs (AMD EPYC, Intel Xeon).", "search by a learned potential (OrbMol-v2) plus a model of solvation, 5 runs (13 to 28 atoms): 121 to 5,407 s each on 16 vCPUs (AMD EPYC).", "vibrations by B3LYP-D4 in C-PCM water, in PySCF, 18 runs (28 atoms): 744 to 1,894 s each on 32 vCPUs (AMD EPYC, Intel Xeon).", "def2-TZVPD single points in PySCF, in four functionals in SMD water, and in ωB97M-V also in C-PCM and a vacuum, 36 runs (28 atoms): 1,077 to 2,072 s each on 8 vCPUs (AMD EPYC, Intel Xeon).", "relaxation of the lowest candidates by B3LYP-D4 in C-PCM water, in PySCF (15 atoms): 377 s on 8 vCPUs (Intel Xeon).", "vibrations by B3LYP-D4 in C-PCM water, in PySCF (15 atoms): 313 s on 16 vCPUs (AMD EPYC).", "relaxation of the lowest candidates by B3LYP-D4 in C-PCM water, in PySCF, 4 runs (4 to 13 atoms): 19 to 163 s each on 4 vCPUs (AMD EPYC).", "vibrations by B3LYP-D4 in C-PCM water, in PySCF, 4 runs (4 to 13 atoms): 13 to 189 s each on 4 vCPUs (AMD EPYC, Intel Xeon).", "search by a learned potential (OrbMol-v2) plus a model of solvation, 3 runs (4 to 10 atoms): 60 to 206 s each on 4 vCPUs (AMD EPYC, Intel Xeon).", "def2-TZVPD single points in PySCF, in four functionals in SMD water, and in ωB97M-V also in C-PCM and a vacuum, 5 runs (4 to 15 atoms): 22 to 500 s each on 4 vCPUs (AMD EPYC, Intel Xeon)."]}